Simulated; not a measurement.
{"film": "amorphous In–Zn oxide (In:Zn = 5:1)", "defect": "one added H", "method": "Plane-wave PAW DFT in VASP 6.6.1, with the potentials In_d, Ga_d_GW, Zn, O and H, at 450 eV, in a periodic amorphous cell of about 72 metal atoms, made self-consistent at the one k-point (¼, ¼, ¼). Each run begins with a rough one in PBEsol, which in a charged cell gives a BRMIX warning, as it starts from neutral atoms. Every run is a single point at a structure that r²SCAN relaxed in our DFT code, in a cell that a learned potential had quenched. A defect's structure is a minimum from a search about one site. It needn't be the lowest there, nor its charge the stable one. The cell has one defect for about 100 O, and a uniform background cancels any charge. Its O are matched to the perfect film's by the least movement, which also names any vacant site, and a distance from the defect is from the nearest of that site and its H. r²SCAN and LAK are meta-GGAs, and HSE06 is a screened hybrid. A quadrupole coupling, as NMR sees it, is C_Q = eQV_zz/h, where V_zz is the largest principal value in size of the electric field gradient at the nucleus, with the atoms at rest and no spin. η is that tensor's asymmetry, from 0 to 1, and near 1 the sign of C_Q means little. Q is 2.85783 for ²H, −25.58 for ¹⁷O, 772 for ¹¹⁵In, 107 for ⁷¹Ga and 122 for ⁶⁷Zn, in mb (Pyykkö, Mol. Phys. 116, 1328, 2018), the last good to 8%. The cores are frozen, so their polarisation is left out. The atoms described are any H, any hydroxyl's O, the nearest metal to any H on metal and, where electrons are trapped, the nearby metal or pair of metals whose spheres gain most s electrons in r²SCAN. Beside an H, those must also match the metals that hold the electrons in our DFT code. If that leaves no O or no metal, the most changed one is added, which is that within 4 Å whose 1s level the defect moves most, up or down. In, Ga and Zn count as bonded to O within 2.65, 2.35 and 2.5 Å, and to H within 2.45, 2.2 and 2.25, and H to O within 1.3.", "film's_making": "The film is modelled by 7 cubic, periodic and stoichiometric cells of 174 atoms, with no surface and no hydrogen of their own. A learned potential cooled each from a melt, at 30 K/ps from 1,900 to 700 K, at no pressure. Most compositions were cooled more slowly, but those like this one then tend to crystallise. 1 more of this film's cells was dropped for beginning to crystallise. r²SCAN relaxed the cells to zero pressure, though a cube keeps a shear stress of about 1 GPa, and aged them: it put a vacancy (neutral, and +2) or a proton at each O, or a hydride beside each metal atom, relaxed, undid that and relaxed again, and kept any form that was over 0.04 eV lower with no O–O or metal–metal bond. A wider search can still find lower ones. A sputtered or ALD film isn't made so, and its structure may differ.", "known_errors": "Against PySCF's r²SCAN with all electrons in 11 small molecules, the gradients at In, Ga and Zn were on average 10 to 12% too small with the usual potentials, and 2 to 4% with semicore ones, which free the next s and p shells. With either they were about 4% too small at O, and 3% too large at H. In four cells of amorphous InGaZnO₄, semicore potentials raised In's by 10%, Ga's by 9% and Zn's by 4%. No value here is corrected for that. In five defects' cells with the usual potentials, a cutoff of 600 eV or four k-points moved an element's in r²SCAN by under 1% on average. No larger cell was tried, and no second code has repeated a film.", "lab_check": "Against seven measured couplings of Zn, Ga and O in crystalline oxides and hydroxides, r²SCAN's median miss was 20%, which misses our bar of 15%, LAK's 20% and HSE06's 18%. r²SCAN's were 20 to 26% too small at three Ga, 43% at the one Zn, and up to 17% too large at three O. With semicore potentials, which we tried afterwards, its median miss was 18%. We found none at In or H, or in a film.", "series": "Quadrupole couplings: added H atoms in amorphous In–Zn oxide (In:Zn = 5:1)", "cell": {"name": "cell 1, site 140", "atoms_with_no_defect": "In60 Zn12 O102", "side_Å": 13.3, "film's_density_g/cm³": 6.63}, "charge": "−1", "hydrogen_is": "H on metal", "atoms_within_4_Å_of_the_defect_or_described_below,_by_their_numbers_in_this_cell,_xyz_in_Å": "H 174: 0.00 0.00 0.00; Zn 67: -0.18 -1.60 0.32; In 55: 0.06 0.33 -1.87; O 104: -1.96 -0.04 1.53; O 121: 2.03 -0.09 -1.50; O 129: 1.06 1.29 2.14; O 134: -1.60 1.56 -1.56; O 140: -1.54 -2.15 -0.99; In 44: -0.97 1.67 2.11; O 169: -0.07 -1.91 2.27; Zn 63: 1.36 -0.52 2.71; O 160: 1.33 -2.78 -0.34; In 13: -3.45 -0.39 0.18; O 91: 2.99 -0.75 1.61; O 143: 0.31 -1.29 -3.23; In 49: 3.47 0.42 -0.12; O 128: -0.44 3.44 1.17; In 11: 2.21 -2.03 -2.19; O 123: 3.03 2.59 -0.05", "about_this_form": ["This form came from a search for H on metal, which usually isn't the lowest at this charge: in r²SCAN a hydroxyl beside a metal–metal bond is often lower."], "nuclei": [{"nucleus": "²H of atom 174", "is": "an H on metal", "neighbours_(and_how_many_O_each_metal_has)": "Zn at 1.65 Å (3 O), In at 1.90 Å (4 O); nearest O at 2.49 and 2.53 Å", "C_Q_MHz": {"r²SCAN": 0.051, "LAK": 0.052, "HSE06": 0.053}, "η": {"r²SCAN": 0.7, "LAK": 0.71, "HSE06": 0.69}}, {"nucleus": "¹⁷O of atom 121", "is": "the most changed O within 4 Å", "neighbours_(and_how_many_O_each_metal_has)": "In at 2.05 Å (4 O), In at 2.06 Å (6 O), In at 2.07 Å (6 O)", "from_the_defect_Å": 2.53, "in_the_perfect_film": "Zn at 2.05 Å (5 O), In at 2.12 Å (6 O), In at 2.20 Å (6 O), In at 2.28 Å (6 O)", "moved_from_there_Å": 1.0, "in_the_perfect_film_in_r²SCAN": {"C_Q_MHz": -2.98, "η": 0.57}, "C_Q_MHz": {"r²SCAN": 5.65, "LAK": 5.27, "HSE06": 5.93}, "η": {"r²SCAN": 0.06, "LAK": 0.03, "HSE06": 0.07}}, {"nucleus": "⁶⁷Zn of atom 67", "is": "the nearest metal to an H on metal", "neighbours": "O at 1.97, 1.97 and 2.03 Å; H at 1.65 Å; nearest metal In at 2.93 Å", "from_the_defect_Å": 1.65, "in_the_perfect_film": "O at 1.98, 2.05, 2.05, 2.07 and 2.35 Å; nearest metal In at 2.92 Å", "moved_from_there_Å": 0.29, "in_the_perfect_film_in_r²SCAN": {"C_Q_MHz": -16.1, "η": 0.67}, "C_Q_MHz": {"r²SCAN": 14.8, "LAK": 15.2, "HSE06": 15.2}, "η": {"r²SCAN": 0.61, "LAK": 0.57, "HSE06": 0.6}}], "other_atoms_within_4_Å": {"columns": "the atom (and its neighbours), its distance from the defect in Å, C_Q in MHz in the perfect film in r²SCAN, the same here in r²SCAN, LAK and HSE06, and η here in r²SCAN", "rows": ["In 55 (4 O and 1 H, was 6 O) 1.90 -307 354 350 372 0.55", "O 104 (In3, was In3Zn) 2.49 3.53 5.73 5.40 5.99 0.75", "O 129 (In2Zn) 2.72 4.62 5.23 4.78 5.50 0.85", "O 134 (In3) 2.73 3.45 3.38 3.18 3.46 0.83", "O 140 (In2Zn, was In3Zn) 2.82 3.56 3.74 3.49 3.92 0.68", "In 44 (4 O) 2.86 167 -167 -165 -178 0.92", "O 169 (In2Zn2) 2.97 2.09 1.86 1.76 -1.97 0.99", "Zn 63 (4 O) 3.07 19.9 18.2 18.4 18.4 0.47", "O 160 (In3Zn) 3.10 -1.69 1.31 1.29 1.31 0.82", "In 13 (4 O) 3.47 310 325 321 344 0.92", "O 91 (In3Zn) 3.48 -3.14 -3.12 -2.94 -3.26 0.55", "O 143 (In4) 3.49 0.74 1.39 1.31 1.41 0.09", "In 49 (6 O) 3.50 -194 255 254 267 0.43", "O 128 (In3Zn) 3.66 3.79 3.95 3.63 4.16 0.52", "In 11 (6 O) 3.72 -174 253 251 265 0.34", "O 123 (In4) 3.99 1.25 -1.49 -1.33 -1.59 0.53"]}, "run_times": ["r²SCAN ground state, with core levels and field gradients, in VASP, 2 runs (174 to 175 atoms): 740 to 873 s each on 16 vCPUs (AMD EPYC).", "LAK ground state, with core levels and field gradients, in VASP (175 atoms): 927 s on 16 vCPUs (AMD EPYC).", "HSE06 ground state, with core levels and field gradients, in VASP (175 atoms): 4,838 s on 16 vCPUs (AMD EPYC)."]}